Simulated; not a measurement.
{"formula": "C2H5Cl3O", "space_group": "Pca2_1", "property": "phonon spectrum", "method": {"name": "harmonic phonons by finite displacements in r²SCAN+rVV10", "program": "The DFT code for the forces and phonopy 4.13 for the dynamical matrices, with our own scripts for the force constants, their interpolation and the sums", "known_error": "In our tests of r²SCAN on insulators without moments, the highest optical frequency at Γ, without any longitudinal shift, was typically 1.3% from the measured one (91 crystals) and the entropy at 298 K 1.2% (62), with nine in ten within about 6 and 4%, but one soft polar mode was 30% too low. Those tests had phonopy's usual interpolation, and not this one, which hasn't been tested against measurement. It's least sure for the softest sound waves, which it can make too stiff or too soft, and so for the displacements, above all in layers, chains or molecules."}, "notes": ["The force constants are from frozen waves at 8 distinct wavevectors, on a superlattice that is at least 8 Å across.", "The LO–TO splitting is from Born charges and ε∞ found by perturbation theory with r²SCAN.", "The optical frequencies at Γ are without the shift of the longitudinal modes.", "The sums over the modes are given whether or not the crystal survives to each temperature, and leave out anharmonicity and thermal expansion.", "The low modes, which move whole molecules or free atoms against one another, weren't tested against measurement.", "An instability between the calculated wavevectors could be missed, as could a weak one to a uniform strain.", "The Debye temperature is that of a Debye spectrum with the same mean frequency, and can lie far from the usual one, which rests on the sound waves.", "Wavevectors q are in the reciprocal axes of the conventional cell.", "The remaining notes are on the crystal's structure and ground state.", "In a crystal of molecules, the gap in r²SCAN+rVV10 was typically 35 to 45% narrower than by G₀W₀ in our tests."], "caution": "Some of these results are doubtful; see the notes after them.", "structure": {"cell": {"a": 19.078, "b": 7.241, "c": 4.337}, "sites": [["C", "4a", 0.1129, 0.1993, 0], ["C", "4a", 0.1755, 0.7265, 0.2726], ["H", "4a", 0.155, 0.7002, 0.0423], ["H", "4a", 0.1372, 0.1371, 0.2012], ["H", "4a", 0.1316, 0.7273, 0.4348], ["H", "4a", 0.2113, 0.6145, 0.335], ["H", "4a", 0.2378, 0.9124, 0.4614], ["O", "4a", 0.2105, 0.9005, 0.2675], ["Cl", "4a", 0.0508, 0.366, 0.1204], ["Cl", "4a", 0.0721, 0.0213, 0.7867], ["Cl", "4a", 0.1807, 0.3022, 0.7779]], "relaxed_in": "r²SCAN+rVV10", "starting_structure": "a measured one from the Crystallography Open Database"}, "values": {"has_imaginary_modes": null, "highest_frequency_cm-1": 3282, "optical_frequencies_at_gamma_cm-1": [19, 27, 28, 33, 33, 38, 47, 47, 51, 51, 60, 60, 62, 62, 67, 74, 75, 75, 76, 79, 82, 83, 84, 97, 98, 99, 100, 101, 102, 113, 114, 141, 141, 160, 160, 176, 177, 182, 185, 197, 198, 226, 227, 261, 262, 262, 263, 267, 268, 270, 270, 367, 368, 370, 371, 376, 379, 661, 663, 663, 665, 700, 714, 716, 723, 723, 726, 730, 733, 778, 778, 1008, 1008, 1041, 1041, 1059, 1064, 1133, 1133, 1159, 1161, 1170, 1170, 1171, 1171, 1210, 1212, 1215, 1217, 1245, 1246, 1246, 1247, 1452, 1452, 1453, 1454, 1465, 1465, 1472, 1472, 1472, 1472, 1482, 1483, 1502, 1502, 1521, 1521, 2989, 2990, 2995, 2995, 3057, 3057, 3058, 3059, 3063, 3063, 3114, 3114, 3116, 3116, 3131, 3132, 3132, 3133, 3270, 3281], "highest_longitudinal_frequency_at_gamma_cm-1": 3282, "frequencies_at_zone_boundary_cm-1": {"q = (0, 1/2, 0)": [4, 24, 32, 33, 36, 38, 42, 43, 44, 44, 46, 48, 49, 55, 60, 61, 64, 68, 73, 74, 75, 80, 81, 82, 84, 87, 95, 95, 98, 98, 99, 100, 111, 111, 138, 138, 159, 160, 176, 176, 181, 182, 197, 198, 226, 227, 261, 263, 263, 264, 267, 267, 269, 270, 366, 368, 370, 372, 374, 375, 662, 663, 664, 665, 700, 702, 710, 720, 729, 734, 739, 740, 782, 782, 1010, 1010, 1048, 1049, 1057, 1058, 1134, 1134, 1158, 1158, 1169, 1169, 1171, 1171, 1214, 1214, 1217, 1218, 1245, 1246, 1247, 1247, 1454, 1454, 1454, 1454, 1464, 1464, 1472, 1472, 1473, 1473, 1483, 1483, 1503, 1503, 1520, 1520, 2989, 2989, 2997, 2997, 3057, 3057, 3058, 3058, 3063, 3063, 3114, 3114, 3116, 3116, 3131, 3131, 3133, 3133, 3267, 3268], "q = (1/2, 0, 0)": [13, 13, 18, 18, 22, 22, 28, 28, 45, 45, 52, 52, 53, 53, 60, 60, 69, 69, 73, 73, 75, 75, 80, 80, 84, 84, 98, 98, 99, 99, 102, 102, 114, 114, 141, 141, 160, 160, 176, 176, 185, 185, 198, 198, 227, 227, 262, 262, 262, 262, 267, 267, 270, 270, 368, 368, 371, 371, 379, 379, 661, 661, 665, 665, 715, 715, 723, 723, 726, 726, 732, 732, 778, 778, 1008, 1008, 1041, 1041, 1065, 1065, 1133, 1133, 1161, 1161, 1170, 1170, 1171, 1171, 1211, 1211, 1216, 1216, 1246, 1246, 1247, 1247, 1452, 1452, 1454, 1454, 1465, 1465, 1472, 1472, 1472, 1472, 1483, 1483, 1502, 1502, 1521, 1521, 2990, 2990, 2995, 2995, 3057, 3057, 3059, 3059, 3063, 3063, 3114, 3114, 3116, 3116, 3132, 3132, 3132, 3132, 3282, 3282], "q = (1/2, 1/2, 0)": [16, 16, 33, 33, 37, 37, 42, 42, 43, 43, 46, 46, 52, 52, 62, 62, 66, 66, 72, 72, 79, 79, 81, 81, 86, 86, 95, 95, 98, 98, 100, 100, 111, 111, 138, 138, 160, 160, 176, 176, 181, 181, 198, 198, 227, 227, 262, 262, 263, 263, 267, 267, 270, 270, 367, 367, 371, 371, 375, 375, 662, 662, 664, 664, 701, 701, 714, 714, 732, 732, 740, 740, 782, 782, 1010, 1010, 1048, 1048, 1058, 1058, 1134, 1134, 1158, 1158, 1169, 1169, 1171, 1171, 1214, 1214, 1217, 1217, 1246, 1246, 1247, 1247, 1454, 1454, 1454, 1454, 1464, 1464, 1472, 1472, 1473, 1473, 1483, 1483, 1503, 1503, 1520, 1520, 2989, 2989, 2997, 2997, 3057, 3057, 3058, 3058, 3063, 3063, 3114, 3114, 3116, 3116, 3131, 3131, 3133, 3133, 3268, 3268], "q = (0, 0, 1/2)": [29, 29, 38, 38, 44, 44, 45, 45, 49, 49, 54, 54, 63, 63, 68, 68, 69, 69, 76, 76, 79, 79, 80, 80, 88, 88, 94, 94, 107, 107, 107, 107, 139, 139, 139, 139, 174, 174, 175, 175, 195, 195, 195, 195, 261, 261, 261, 261, 267, 267, 267, 267, 297, 297, 297, 297, 370, 370, 370, 370, 665, 665, 665, 665, 703, 703, 703, 703, 723, 723, 723, 723, 924, 924, 925, 925, 1034, 1034, 1034, 1034, 1136, 1136, 1136, 1136, 1170, 1170, 1170, 1170, 1207, 1207, 1207, 1207, 1263, 1263, 1263, 1263, 1452, 1452, 1452, 1452, 1461, 1461, 1462, 1462, 1481, 1481, 1481, 1481, 1503, 1503, 1503, 1503, 2991, 2991, 2991, 2991, 3060, 3060, 3060, 3060, 3115, 3115, 3115, 3115, 3131, 3131, 3131, 3131, 3198, 3198, 3198, 3198], "q = (0, 1/2, 1/2)": [31, 31, 35, 35, 42, 42, 44, 44, 52, 52, 53, 53, 64, 64, 64, 64, 70, 70, 78, 78, 81, 81, 83, 83, 85, 85, 87, 87, 108, 108, 108, 108, 139, 139, 139, 139, 174, 174, 175, 175, 195, 195, 195, 195, 261, 261, 261, 261, 267, 267, 267, 267, 297, 297, 297, 297, 370, 370, 371, 371, 665, 665, 665, 665, 703, 703, 703, 703, 725, 725, 725, 725, 924, 924, 924, 924, 1034, 1034, 1034, 1034, 1136, 1136, 1136, 1136, 1171, 1171, 1171, 1171, 1206, 1206, 1206, 1206, 1263, 1263, 1263, 1263, 1451, 1451, 1451, 1451, 1461, 1461, 1461, 1461, 1482, 1482, 1482, 1482, 1504, 1504, 1504, 1504, 2991, 2991, 2991, 2991, 3060, 3060, 3060, 3060, 3114, 3114, 3114, 3114, 3131, 3131, 3131, 3131, 3197, 3197, 3197, 3197], "q = (1/2, 0, 1/2)": [33, 33, 33, 33, 45, 45, 45, 45, 51, 51, 51, 51, 68, 68, 68, 68, 71, 71, 71, 71, 80, 80, 80, 80, 92, 92, 92, 92, 107, 107, 107, 107, 139, 139, 139, 139, 175, 175, 175, 175, 195, 195, 195, 195, 261, 261, 261, 261, 267, 267, 267, 267, 297, 297, 297, 297, 370, 370, 370, 370, 665, 665, 665, 665, 703, 703, 703, 703, 723, 723, 723, 723, 924, 924, 924, 924, 1034, 1034, 1034, 1034, 1136, 1136, 1136, 1136, 1170, 1170, 1170, 1170, 1207, 1207, 1207, 1207, 1263, 1263, 1263, 1263, 1452, 1452, 1452, 1452, 1461, 1461, 1461, 1461, 1481, 1481, 1481, 1481, 1503, 1503, 1503, 1503, 2991, 2991, 2991, 2991, 3060, 3060, 3060, 3060, 3115, 3115, 3115, 3115, 3131, 3131, 3131, 3131, 3198, 3198, 3198, 3198], "q = (1/2, 1/2, 1/2)": [33, 33, 33, 33, 43, 43, 43, 43, 53, 53, 53, 53, 64, 64, 64, 64, 73, 73, 73, 73, 83, 83, 83, 83, 86, 86, 86, 86, 108, 108, 108, 108, 139, 139, 139, 139, 175, 175, 175, 175, 195, 195, 195, 195, 261, 261, 261, 261, 267, 267, 267, 267, 297, 297, 297, 297, 371, 371, 371, 371, 665, 665, 665, 665, 703, 703, 703, 703, 725, 725, 725, 725, 924, 924, 924, 924, 1034, 1034, 1034, 1034, 1136, 1136, 1136, 1136, 1171, 1171, 1171, 1171, 1206, 1206, 1206, 1206, 1263, 1263, 1263, 1263, 1451, 1451, 1451, 1451, 1461, 1461, 1461, 1461, 1482, 1482, 1482, 1482, 1504, 1504, 1504, 1504, 2991, 2991, 2991, 2991, 3060, 3060, 3060, 3060, 3114, 3114, 3114, 3114, 3131, 3131, 3131, 3131, 3197, 3197, 3197, 3197]}, "dispersion_cm-1": {"(ζ, 0, 0)": {"ζ = 0": [0, 0, 0, 19, 27, 29, 33, 33, 38, 47, 47, 51, 51, 60, 60, 62, 63, "…", 3132, 3132, 3133, 3281, 3282], "ζ = 1/4*": [7, 9, 11, 17, 25, 28, 29, 31, 41, 46, 49, 52, 52, 57, 60, "…", 3132, 3132, 3133, 3281, 3282], "ζ = 1/2": [13, 13, 18, 18, 22, 22, 28, 28, 45, 45, 52, 52, 53, 53, 60, 60, 69, 69, 73, 73, 75, 75, 80, 80, 84, 84, 98, 98, 99, 99, "…", 3114, 3114, 3116, 3116, 3132, 3132, 3133, 3133, 3282, 3282]}, "(0, ζ, 0)": {"ζ = 0": [0, 0, 0, 19, 27, 28, 33, 33, 38, 47, 47, 51, 51, 60, 60, 62, 63, "…", 3132, 3132, 3133, 3270, 3281], "ζ = 1/4*": [13, 18, 20, 27, 29, 31, 37, 37, 43, 45, 47, 49, 52, 57, 58, 63, "…", 3131, 3133, 3133, 3268, 3274], "ζ = 1/2": [4, 24, 32, 33, 36, 38, 42, 43, 44, 44, 46, 48, 49, 55, 60, "…", 3131, 3133, 3133, 3267, 3268]}, "(0, 0, ζ)": {"ζ = 0": [0, 0, 0, 19, 27, 28, 33, 33, 38, 47, 47, 51, 51, 60, 60, 62, 63, "…", 3132, 3133, 3134, 3270, 3281], "ζ = 1/4*": [22, 29, 31, 34, 36, 40, 45, 45, 50, 51, 51, 53, 56, 61, 61, "…", 3132, 3138, 3140, 3249, 3252], "ζ = 1/2": [29, 29, 38, 38, 44, 44, 45, 45, 49, 49, 54, 54, 63, 63, 68, 68, 69, 69, 76, 76, 79, 79, 80, 80, 88, 88, 94, 94, 107, 107, "…", 3115, 3115, 3115, 3115, 3131, 3131, 3131, 3131, 3198, 3198, 3198, 3198]}}, "density_of_states": {"bin_width_cm-1": 200, "percent_of_modes": [33, 13, 0, 10, 2, 10, 6, 12, 0, 0, 0, 0, 0, 0, 3, 11, 2]}, "mean_frequency_cm-1": 983, "mean_frequency_by_element_cm-1": {"C": 693, "H": 1688, "O": 448, "Cl": 179}, "debye_temperature_of_the_mean_frequency_K": 1885, "widest_gap_cm-1": 1468, "branch_groups": [{"branches": 36, "range_cm-1": [0, 141], "kinetic_energy_percent": {"Cl": 62, "C": 17, "H": 11, "O": 10}}, {"branches": 8, "range_cm-1": [159, 202], "kinetic_energy_percent": {"H": 44, "O": 28, "C": 26}}, {"branches": 16, "range_cm-1": [226, 379], "kinetic_energy_percent": {"Cl": 69, "O": 20}}, {"branches": 4, "range_cm-1": [661, 666], "kinetic_energy_percent": {"C": 69, "Cl": 24}}, {"branches": 8, "range_cm-1": [699, 740], "kinetic_energy_percent": {"C": 80, "Cl": 17}}, {"branches": 4, "range_cm-1": [778, 1010], "kinetic_energy_percent": {"H": 79, "C": 10, "O": 10}}, {"branches": 4, "range_cm-1": [1034, 1065], "kinetic_energy_percent": {"C": 40, "O": 38, "H": 22}}, {"branches": 4, "range_cm-1": [1133, 1161], "kinetic_energy_percent": {"H": 84, "C": 13}}, {"branches": 4, "range_cm-1": [1169, 1171], "kinetic_energy_percent": {"H": 77, "C": 18}}, {"branches": 4, "range_cm-1": [1206, 1218], "kinetic_energy_percent": {"H": 94}}, {"branches": 4, "range_cm-1": [1245, 1263], "kinetic_energy_percent": {"H": 94}}, {"branches": 12, "range_cm-1": [1451, 1483], "kinetic_energy_percent": {"H": 91}}, {"branches": 4, "range_cm-1": [1500, 1521], "kinetic_energy_percent": {"H": 96}}, {"branches": 4, "range_cm-1": [2989, 2997], "kinetic_energy_percent": {"H": 97}}, {"branches": 16, "range_cm-1": [3057, 3282], "kinetic_energy_percent": {"H": 92}}], "zero_point_energy_meV_per_atom": 182.8, "vibrational_free_energy_meV_per_atom": {"50 K": 182, "100 K": 179, "200 K": 167, "298 K": 150, "600 K": 73, "1000 K": -69}, "vibrational_entropy_J_per_K_mol_atoms": {"50 K": 3.7, "100 K": 8.2, "200 K": 14.5, "298 K": 19.1, "600 K": 29.3, "1000 K": 38.7}, "isochoric_heat_capacity_J_per_K_mol_atoms": {"50 K": 5.0, "100 K": 7.8, "200 K": 10.5, "298 K": 12.4, "600 K": 16.8, "1000 K": 20.0}, "isochoric_specific_heat_at_298_K_J_per_g_K": 0.9, "mean_on_site_force_constant_N_per_m": {"C": 660, "H": 232, "O": 486, "Cl": 139}, "rms_displacement_along_one_axis_at_298_K_Å": null, "rms_displacement_along_one_axis_at_0_K_Å": null, "rms_displacement_by_axis_at_298_K_Å": null}, "ground_state": {"method": "r²SCAN+rVV10", "program": "dft", "energy_above_hull_meV_per_atom": 239, "magnetic_order": "none"}, "notes_on_the_results": {"notes": ["For the interpolation, each force constant, apart from the dipoles' part, which is summed by Ewald's method, is shared among its pair's periodic images, with weights that fall as the seventh power of their distance, and the shares are then adjusted to meet Born and Huang's conditions of rotational invariance and zero stress. That leaves the modes at the superlattice's own wavevectors as they were calculated.", "The mode of 4 cm⁻¹ at q = (0, 1/2, 0) is within the calculation's noise of zero, and so might be imaginary.", "The zone's boundary is listed only where a wave doubles the cell. The softest mode there has 61% of its kinetic energy on Cl, 20% on C and 14% on O. H moves furthest.", "A mode at Γ or on the zone's boundary is too soft, beside the calculation's noise, to be sure of its frequency or that it's real, so the displacements are unsettled and may be far off, and the sums at 50 to 200 K are less sure than the rest.", "The dispersion's lines are in the reciprocal axes of the conventional cell, and run from Γ up to the wave that doubles the primitive cell. A point with * is interpolated, which is least sure for the lowest branches, and can make a real mode imaginary, or an imaginary one real. At ζ = 0 the longitudinal modes have their shift for that direction. On a superlattice under 10 Å across, a low mode with * can be off by half or more, as one was in our test of HfVGe. Only the lowest and the highest modes are listed, and … stands for the rest.", "The remaining notes are on the crystal's structure and ground state.", "Its volume ends 8% smaller and its cell's c ends 7% shorter than in the measured structure from which it began. The calculation leaves out thermal and zero-point expansion."]}, "run_times": {"this_property": ["r²SCAN+rVV10 single point, 298 runs: from 7 s (44 atoms, 32 k-points) to 87 s (88 atoms, 16 k-points) on 16 vCPUs, summing to 1.7 h.", "r²SCAN DFPT permittivity and Born charges with their ground state (44 atoms, 16 k-points, further k-points of its own for the field's response): 16 s on 16 vCPUs (AMD EPYC).", "phonopy, phonon spectrum and thermal properties from given force constants (44 atoms): 22 s on 4 vCPUs (Intel Xeon).", "phonopy, phonon spectrum and thermal properties from given force constants (44 atoms): 2.3 min on 1 vCPU (Intel Xeon).", "phonopy, phonon density of states from given force constants (44 atoms): 23 s on 1 vCPU (Intel Xeon).", "phonopy, phonon dispersion from given force constants (44 atoms): 4 s on 1 vCPU (Intel Xeon).", "Together these used 27 vCPU-hours."]}}